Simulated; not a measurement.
{"formula": "HgGa2Se4", "space_group": "I-4", "property": "a U for most anions' p and metals' d shells, and the gap", "method": {"name": "ACBN0, starting from the crystal as relaxed in r²SCAN+rVV10", "program": "Octopus 16.4; Quantum ESPRESSO 7.5", "run_in": "PBEsol+U by ACBN0", "as_run": ["Octopus calculated a U, less its J, for each shell below, from its own orbitals and occupations by ACBN0, self-consistently in PBEsol, without spin or spin–orbit coupling and with no atom moved."], "by_quantity": ["band gap: PBEsol with ACBN0's U's"], "in_general": "ACBN0 gives most anions' p shells and most metals' filled or filling d shells a U, from their Hartree–Fock energy, self-consistently in PBEsol without spin–orbit coupling. Its orbitals aren't orthogonalised, which can change gaps by 1 eV. A magnet starts from its ground state's order, and its orbitals' states aren't searched. On 67 crystals, four magnetic, our tests missed measured gaps by 0.5 eV on average, and by up to 2.4. Octopus calculates the U's and the bands, and Quantum ESPRESSO checks the gap with the same U's. Our own scripts read the gaps from them."}, "notes": ["Octopus calculated a U, less its J, for each shell below, from its own orbitals and occupations by ACBN0, self-consistently in PBEsol, without spin or spin–orbit coupling and with no atom moved.", "The band edges were sought on the k-mesh, and at the ground state's own edges and nearest valleys."], "structure": {"cell": {"a": 5.756, "c": 10.782}, "sites": [["Hg", "2a", 0, 0, 0], ["Ga", "2b", 0, 0, 0.5], ["Ga", "2c", 0, 0.5, 0.25], ["Se", "8g", 0.2227, 0.24, 0.64]], "relaxed_in": "r²SCAN+rVV10", "starting_structure": "a calculated one from the Materials Project"}, "values": {"band_gap_by_ACBN0_in_eV": 1.63, "mean_U_of_the_most_electronegative_anion's_p_shell_by_ACBN0_in_eV": 3.9}, "notes_on_the_results": {"notes": ["Hubbard U: Ga1 3d 19.91, Ga2 3d 19.89, Hg 5d 7.43 and Se 4p 3.94 eV. No other shell gets one. A state counts towards a U by its share on that shell, so the U is smaller, often by half, where the shell's band mixes with another.", "Band gap: those U's give 1.63 eV (Quantum ESPRESSO, which checks it, gives 1.65 eV). It is direct. In plain PBEsol, on the same structure, the gap is 0.93 eV."]}, "run_times": {"this_calculation": ["Octopus, PBEsol ACBN0 self-consistent DFT+U ground state with a second run without U (7 atoms, 32 k-points, 40×34×40 real-space grid): 15 min on 16 vCPUs (Intel Xeon)."]}}